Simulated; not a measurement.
{"formula": "Ni2Mn3O8", "space_group": "C2/m", "property": "surface energy and band edges", "of": {"face": "(1 0 0)", "termination": "Ni, with 4 O at 0.92 Å beneath it as cut"}, "method": {"name": "r²SCAN+U (U = 2.4 eV on Ni and 1.7 eV on Mn) on a slab, with HSE06 for the band edges that are marked so", "program": "dft", "known_error": "Magnets with a gap are untested, and on ten faces of other crystals ionisation energies were on average 0.8 eV too low in r²SCAN and 0.4 eV off in HSE06, and up to 1.7 and 1.1 too low. No slab in those tests had a U."}, "notes": ["The slab was started in the crystal's magnetic order, and no other was tried at the face.", "The moments are sizes, for each element's outermost atoms, however deep those lie. Each is within a sphere whose radius is about 0.4 of its atom's shortest bond, so a change in that bond at the face changes the value by that alone.", "The cut breaks 14.4 Ni–O (2.09 Å) bonds per nm², for the two new faces together.", "With a U, the d or f electrons at a face may have several states, and no other was sought.", "The slab is bare and stoichiometric. A learned potential (PET-OMat) chose its cut and starting positions, from which r²SCAN+U relaxed it, with its middle held. A reconstruction may have been missed.", "The remaining notes are on the crystal's structure and ground state.", "In our tests on oxides, the gap in r²SCAN with a U missed measured ones by 0.5 eV on average, and was about as often too wide as too narrow.", "r²SCAN+U can choose the wrong magnetic order, or give one to a crystal that really has none."], "values": {"surface_energy_J_per_m2": 0.71, "ionisation_energy_eV": 5.84, "electron_affinity_eV": 4.01, "ionisation_energy_hse06_eV": 6.48, "electron_affinity_hse06_eV": 3.62, "gap_at_face_eV": 1.83, "tensile_surface_stress_averaged_over_directions_N_per_m": -1.2, "outer_atoms_move_out_from_slab_middle_A": {"Ni": -0.41}, "moment_within_spheres_of_topmost_atoms_μB": {"Ni": 1.54, "Mn": 2.58}, "their_moment_within_spheres_in_the_crystal_μB": {"Ni": 1.65, "Mn": 2.58}}, "structure": {"cell": {"a": 9.403, "b": 5.69, "c": 4.875, "beta": 96.67}, "sites": [["Ni", "4i", 0.29, 0, 0.9431], ["Mn", "2a", 0, 0, 0], ["Mn", "4h", 0, 0.2563, 0.5], ["O", "4i", 0.1034, 0, 0.3501], ["O", "4i", 0.3916, 0, 0.617], ["O", "8j", 0.117, 0.2289, 0.8498]], "relaxed_in": "r²SCAN+U (U = 2.4 eV on Ni and 1.7 eV on Mn)", "starting_structure": "a calculated one, made by putting other elements into a structure from the Materials Project or the Crystallography Open Database and relaxing it with the learned potential PET-OMat", "slab": {"atoms": 65, "thickness_A": 23.3, "surface_cell": {"a": 4.88, "b": 5.69, "gamma": 90.0}}}, "ground_state": {"method": "r²SCAN+U", "program": "dft", "energy_above_hull_meV_per_atom": 29, "magnetic_order": "ferrimagnetic"}, "run_times": {"this_property": ["The learned potential PET-OMat, first guess at the structure, which DFT may not use (13 atoms): 12 s on 4 vCPUs (AMD EPYC).", "The learned potential PET-OMat, screening and relaxations of candidate slabs, 4 runs: from 87 s (at most 96 atoms, 1 face) to 5.2 min (at most 96 atoms, 13 faces) on 16 vCPUs, summing to 11 min.", "r²SCAN+U relaxation in a fixed cell, 6 runs (spin-polarised, cell with vacuum): from 38 s (39 atoms, 12 k-points, 4 steps) to 2.5 min (104 atoms, 9 k-points, 4 steps) on 16 vCPUs (Intel Xeon), summing to 9.7 min.", "r²SCAN+U single point, 9 runs (spin-polarised, cell with vacuum): from 28 s (39 atoms, 9 k-points) to 3.6 min (104 atoms, 9 k-points) on 16 vCPUs (Intel Xeon), summing to 13 min.", "r²SCAN+U single point, 3 runs (13 atoms, spin-polarised): from 22 s (90 k-points) to 27 s (120 k-points) on 4 vCPUs (Intel Xeon), summing to 72 s.", "r²SCAN+U single point with band energies, 3 runs (spin-polarised, cell with vacuum): from 2.8 min (65 atoms, 20 k-points, bands at 28 k-points) to 3.9 min (104 atoms, 9 k-points, bands at 20 k-points) on 16 vCPUs (Intel Xeon), summing to 10 min.", "r²SCAN+U single point with band energies (13 atoms, 50 k-points, bands at 1 k-point, spin-polarised): 16 s on 4 vCPUs (Intel Xeon).", "HSE06 single point with band energies (13 atoms, 50 k-points, bands at 6 k-points, spin-polarised): 71 s on 16 vCPUs (Intel Xeon).", "HSE06 single point, 3 runs (spin-polarised, cell with vacuum): from 2.6 min (39 atoms, 9 k-points) to 6.2 min (65 atoms, 4 k-points) on 16 vCPUs (Intel Xeon), summing to 13 min.", "Together these used 16 vCPU-hours.", "These runs were for 3 cuts of its faces together."]}}